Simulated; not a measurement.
{"formula": "CuMn5(PO4)6", "space_group": "P1", "property": "magnetic moments under pressure", "method": {"name": "r²SCAN+U (U = 1.7 eV on Mn), from cells of slightly less and more volume with the shape and atoms relaxed, at 0 K", "program": "dft", "known_error": "In our tests of r²SCAN on three strongly magnetic metals, the net moment's fall with pressure was within 12% of the measured one in two of them, but three times too small in YFe₂, and in 29 crystals whose d ln m/d ln V was 1 or more, another meta-GGA found no magnetic order in half, and typically differed by a factor of two in the rest."}, "notes": ["The remaining notes are on the crystal's structure and ground state.", "r²SCAN binds monovalent Cu in oxides too weakly against divalent Cu and the metal, by about 0.1 eV for each Cu atom in our test against measurement. So it makes Cu₂O unstable against CuO and Cu, though the real one is stable.", "r²SCAN+U can choose the wrong magnetic order, or give one to a crystal that really has none.", "With a U, an order of the d orbitals can distort a crystal far more than it really does."], "caution": "Some of these results are doubtful; see the notes after them.", "structure": {"cell": {"a": 8.377, "b": 8.412, "c": 8.44, "alpha": 60.36, "beta": 60.54, "gamma": 89.83}, "sites": [["Cu", "1a", 0, 0, 0], ["Mn", "1a", 0.0688, 0.3552, 0.2878], ["Mn", "1a", 0.1413, 0.7134, 0.5745], ["Mn", "1a", 0.5001, 0.4992, 0.0031], ["Mn", "1a", 0.5732, 0.8577, 0.2832], ["Mn", "1a", 0.6382, 0.2098, 0.5812], ["P", "1a", 0.3156, 0.8096, 0.0871], ["P", "1a", 0.3168, 0.3954, 0.7915], ["P", "1a", 0.3177, 0.1066, 0.4983], ["P", "1a", 0.8147, 0.8906, 0.5056], ["P", "1a", 0.8203, 0.3186, 0.7891], ["P", "1a", 0.8268, 0.6099, 0.0701], ["O", "1a", 0.004, 0.4804, 0.663], ["O", "1a", 0.0044, 0.8596, 0.4763], ["O", "1a", 0.008, 0.6732, 0.8476], ["O", "1a", 0.1288, 0.8328, 0.1089], ["O", "1a", 0.1316, 0.065, 0.7009], ["O", "1a", 0.1317, 0.2344, 0.9321], ["O", "1a", 0.3107, 0.6077, 0.1227], ["O", "1a", 0.3143, 0.429, 0.9588], ["O", "1a", 0.3145, 0.2695, 0.3002], ["O", "1a", 0.3241, 0.7903, 0.2773], ["O", "1a", 0.327, 0.5923, 0.6117], ["O", "1a", 0.3296, 0.934, 0.4725], ["O", "1a", 0.5001, 0.9658, 0.8825], ["O", "1a", 0.5017, 0.3644, 0.6592], ["O", "1a", 0.5026, 0.1592, 0.4778], ["O", "1a", 0.6347, 0.3613, 0.9012], ["O", "1a", 0.6347, 0.7351, 0.7311], ["O", "1a", 0.6395, 0.5317, 0.1042], ["O", "1a", 0.7935, 0.8961, 0.3323], ["O", "1a", 0.8005, 0.7799, 0.0945], ["O", "1a", 0.8019, 0.1272, 0.9765], ["O", "1a", 0.829, 0.0899, 0.4719], ["O", "1a", 0.8344, 0.297, 0.6115], ["O", "1a", 0.8521, 0.454, 0.2444]], "relaxed_in": "r²SCAN+U (U = 1.7 eV on Mn)", "starting_structure": "a calculated one from the Materials Project"}, "values": {"log_moment_slope_with_log_volume": null, "hydrostatic_bulk_modulus_GPa": null}, "ground_state": {"method": "r²SCAN+U", "program": "dft", "energy_above_hull_meV_per_atom": 68, "magnetic_order": "ferrimagnetic", "kind_of_order_is_decided_in_this_method": false}, "notes_on_the_results": {"notes": ["Under pressure the cell's shape doesn't follow smoothly, so the numbers that follow may be far off, and don't count as results. With 2% less and more volume (steps of 0.02 in ln V), and the shape and atoms relaxed, in the same magnetic order, the pressure changes by +2.30 and −2.62 GPa, which is a bulk modulus of 123 GPa. Each 1% of volume changes a by 0.26%, b by 0.32% and c by 0.36%, and the angles too. The integral of the spin density's size, which is 0.63 μB per atom, changes by −0.78% when squeezed and by +0.71% when stretched, so d ln m/d ln V is 0.37. The net moment doesn't change.", "Its elastic constants didn't settle whether the structure is mechanically stable, and these results are for it with its symmetry kept.", "The remaining notes are on the crystal's structure and ground state.", "The crystal's relaxation began in space group R3 with 36 atoms in the primitive cell, and didn't keep that symmetry.", "The magnetic order is undecided, since the lowest states are too close to rank with confidence.", "The crystal comes out as a metal with its U, which suits insulators: a U favours moments, and an order of charges or orbitals that would open a gap can be missed."]}, "run_times": {"this_property": ["r²SCAN+U relaxation in a fixed cell, 11 runs (36 atoms, 6×6×6 k-mesh, spin-polarised): from 4.6 min (2 steps) to 12 min (9 steps) on 16 vCPUs, summing to 98 min."]}}